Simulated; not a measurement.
{"material": "amorphous SiO₂/largely crystalline HfO₂ with an oxide layer of 75% Mg and 25% Sc", "family": "dipole layers between amorphous silica and largely crystalline hafnia", "design": {"dopant": "Mg", "codopant": "Sc", "share": 25}, "added_cations_1e14_per_cm2": {"Mg": 5.44, "Sc": 1.81}, "method": "Learned potentials made this structure. NEP89 quenched the two films, and PET-MAD relaxed them, and then, with every mass set to 25 u, melted the middle of the stack at 5000 K, held it at 3200 K for 4.5 ps, cooled it to 1400 K in 9 ps and then to 100 K, and relaxed it. r²SCAN at 500 eV (PAW, Γ point, dipole correction) then relaxed it for up to 12 steps, towards 0.12 eV/Å. Atoms tagged 0 stayed where the potentials put them, and those tagged 2 moved as one body. The undoped stacks' and crystalline oxides' values were calculated beforehand in the DFT code, with the same PAW files. A threshold shift is the vacuum step of a blank, which is the same stack with a layer of HfO₂, less this stack's.", "check_against_measurements": "This method missed its check: for six elements, differences between mean shifts were 0.32 V off, where 0.25 was allowed and predicting no change gives 0.44. That supports a large change's direction, and not its size. The other quantities are unchecked. Measured with Sc alone, in other stacks: −0.05 V for a whole film of its oxide, with fixed charge taken out (Adachi et al., ECS Transactions 11(4), 157, 2007).", "limits": "There is no silicon channel, gate metal or fixed charge, and the layer was put at the interface by hand. The potentials have no explicit long-range electrostatics. PET-MAD's energies favour large dipoles more than r²SCAN's do, so it probably exaggerates differences between layers. The slab's free faces can set its gap. The melt's height is fixed by an assumed volume for each oxide, which the added thickness mostly repeats.", "note": "This is one small glass. Its step scatters from glass to glass by 0.6 to 1.2 V, depending on the layer, so only the mean of many is a prediction. A state's shares are as the DFT code divides it among the atoms, and another division would give other shares.", "zero_of_the_shifts": "The blank only adds HfO₂ to HfO₂, which should shift nothing, yet its vacuum step lies 0.26 ± 0.05 V from that of the stack with no layer, for an unknown cause. So the zero of these shifts is unsure by about that much, and those from the blank were mostly more negative than the measured ones.", "threshold_shift_of_all_cells_V": {"mean": -0.385, "standard_error": 0.079, "cells": 128, "mean_from_the_stack_with_no_layer": -0.121}, "r2SCAN": {"vacuum_step_hafnia_less_silica_eV": -1.913, "slab_gap_eV": 3.871, "highest_filled_state_shares": {"O": 0.94, "Si": 0.04, "Hf": 0.0, "Mg": 0.01, "Sc": 0.0}, "lowest_empty_state_shares": {"O": 0.39, "Si": 0.0, "Hf": 0.61, "Mg": 0.0, "Sc": 0.0}, "threshold_shift_V": 0.083, "largest_force_left_eV_per_angstrom": 0.068, "dopants": {"Mg": {"effective_coordination_number": 4.07, "oxygen_bond_angstrom": 2.027, "share_of_its_oxygens_on_Si": 0.57, "share_of_its_oxygens_on_Hf": 0.52}, "Sc": {"effective_coordination_number": 5.26, "oxygen_bond_angstrom": 2.085, "share_of_its_oxygens_on_Si": 0.36, "share_of_its_oxygens_on_Hf": 0.64}}, "Si_O_Si_bridges": 40, "oxygens_on_one_Si": 16, "O_O_bonds": 0}, "structure_from_the_learned_potentials": {"cell_angstrom": [10.5, 10.5, 28.0], "elements": "O O Si O O Si O O O O Si Si O Si O O Si Si Si O Si O O O Si Si O O O O Si Si O O O O Si O O O O O Si O Si Si O Si O O O O Si O O O O O O O O Si O Si Si Si O O Si O O O O O Hf O O O O O O Hf Hf Hf Hf O Hf Hf O O O O O O O Hf O Hf O O O O O O Hf O Hf Hf O O Hf O Hf O O O O O Hf Hf Hf O O Hf O O O Hf O O O Hf Hf O O Hf O O O O Hf Hf O O O Mg O Mg O O Sc O Sc O Mg O Mg Mg Mg O O", "tags": "10011100110111100111001010010100011010000001010000110001011001111111010121122121211112211111222221211221122211222122111111112222111221221211222211111111111111111", "positions_angstrom": [[10.474, 5.823, 10.922], [4.109, 6.675, 7.326], [1.584, 4.051, 7.849], [7.766, 9.52, 9.964], [6.613, 5.215, 13.568], [1.058, 4.674, 10.799], [2.352, 7.379, 5.573], [8.678, 5.124, 7.466], [3.928, 1.921, 10.135], [8.747, 3.414, 9.551], [1.629, 8.667, 6.293], [9.141, 2.534, 13.713], [6.351, 7.758, 12.726], [1.408, 9.224, 9.327], [0.931, 6.639, 15.543], [1.655, 8.47, 7.919], [7.398, 9.168, 8.382], [2.372, 8.814, 12.143], [9.274, 9.973, 10.566], [4.222, 3.341, 12.473], [3.836, 0.393, 6.151], [2.869, 3.189, 7.381], [0.38, 9.19, 15.075], [0.127, 3.354, 7.685], [3.733, 4.915, 12.315], [7.943, 5.652, 6.102], [7.91, 9.407, 5.282], [10.314, 9.428, 9.468], [6.96, 10.434, 7.462], [1.877, 8.373, 10.665], [5.672, 6.67, 7.746], [6.789, 10.482, 5.841], [5.194, 10.15, 5.601], [2.128, 0.151, 9.422], [3.97, 8.703, 12.432], [5.534, 3.272, 6.507], [7.201, 6.353, 12.567], [0.074, 8.82, 5.805], [6.182, 8.06, 8.441], [6.534, 6.389, 6.414], [7.602, 4.289, 5.23], [2.514, 9.981, 5.899], [3.943, 3.288, 6.152], [4.633, 9.85, 9.922], [9.007, 8.393, 6.008], [1.463, 7.96, 14.81], [3.984, 0.674, 7.756], [2.973, 6.073, 6.32], [8.116, 2.613, 7.133], [3.692, 1.853, 5.397], [0.456, 3.153, 10.993], [1.824, 4.514, 9.379], [9.042, 3.619, 7.98], [3.614, 4.779, 5.498], [7.008, 1.477, 5.197], [4.609, 5.527, 11.058], [8.846, 6.849, 5.455], [2.176, 4.91, 11.956], [8.707, 3.025, 12.214], [8.65, 8.45, 7.606], [5.913, 5.393, 8.714], [3.734, 0.503, 9.337], [9.634, 9.3, 11.993], [9.439, 2.678, 10.821], [4.931, 2.357, 11.338], [5.952, 4.985, 10.305], [7.195, 5.811, 11.039], [6.028, 3.377, 10.61], [7.038, 2.917, 5.967], [9.329, 1.071, 10.63], [1.665, 5.462, 7.071], [5.349, 1.001, 12.147], [0.42, 6.024, 22.797], [8.949, 3.851, 14.659], [0.149, 5.895, 17.289], [8.06, 7.765, 20.788], [5.34, 0.77, 20.983], [0.994, 8.371, 17.797], [8.105, 2.513, 22.743], [1.548, 5.972, 18.716], [0.415, 2.524, 22.802], [10.106, 9.617, 16.998], [2.705, 7.705, 18.701], [0.041, 2.556, 17.53], [5.277, 6.038, 17.368], [0.413, 9.527, 22.803], [6.813, 4.265, 22.37], [6.763, 0.484, 15.405], [6.771, 6.209, 18.646], [1.311, 4.121, 17.018], [6.759, 2.71, 18.607], [6.798, 4.666, 16.636], [8.06, 4.262, 20.785], [8.105, 9.51, 22.748], [5.34, 4.27, 20.98], [1.562, 7.775, 22.374], [0.09, 0.772, 20.986], [2.615, 0.866, 18.68], [2.81, 7.781, 20.787], [1.405, 7.807, 13.114], [9.008, 1.08, 16.952], [8.06, 0.762, 20.79], [5.34, 7.773, 20.982], [5.735, 2.303, 15.522], [2.689, 4.245, 18.613], [0.088, 7.774, 20.987], [4.224, 2.52, 21.269], [6.811, 7.765, 22.373], [3.5, 9.558, 19.13], [7.731, 1.776, 14.179], [1.56, 0.775, 22.377], [8.11, 6.009, 22.743], [9.476, 2.519, 21.272], [9.355, 4.268, 17.246], [5.664, 2.518, 22.797], [2.856, 9.526, 22.747], [4.207, 4.293, 17.237], [9.262, 2.502, 19.138], [7.887, 4.458, 18.594], [6.977, 3.786, 14.879], [7.998, 7.564, 15.163], [6.133, 7.185, 15.655], [5.192, 9.96, 14.759], [7.869, 0.962, 18.634], [2.811, 4.273, 20.784], [2.861, 6.025, 22.738], [2.858, 2.528, 22.746], [9.478, 6.019, 21.271], [10.403, 1.631, 13.934], [4.099, 7.711, 17.255], [9.043, 7.366, 16.831], [9.474, 9.522, 21.274], [6.809, 0.765, 22.374], [3.937, 2.469, 19.145], [5.667, 6.018, 22.794], [4.228, 6.022, 21.265], [9.361, 5.972, 19.122], [0.09, 4.27, 20.986], [4.02, 5.999, 19.142], [2.976, 8.473, 15.041], [1.565, 4.272, 22.372], [4.223, 9.522, 21.273], [5.663, 9.518, 22.801], [2.811, 0.779, 20.791], [1.436, 2.58, 18.976], [3.982, 0.19, 13.301], [0.924, 0.579, 17.486], [8.233, 7.59, 18.808], [8.18, 9.476, 15.392], [3.944, 5.863, 13.61], [4.69, 7.582, 14.061], [8.91, 9.55, 18.781], [5.101, 2.364, 17.423], [2.079, 10.312, 12.691], [5.67, 9.284, 11.355], [6.378, 0.368, 17.389], [10.203, 7.284, 12.063], [0.229, 10.368, 13.386], [4.074, 9.532, 16.41], [3.696, 0.881, 17.035], [8.634, 6.821, 13.296]]}, "structure_after_r2SCAN": {"cell_angstrom": [10.5, 10.5, 28.0], "elements": "O O Si O O Si O O O O Si Si O Si O O Si Si Si O Si O O O Si Si O O O O Si Si O O O O Si O O O O O Si O Si Si O Si O O O O Si O O O O O O O O Si O Si Si Si O O Si O O O O O Hf O O O O O O Hf Hf Hf Hf O Hf Hf O O O O O O O Hf O Hf O O O O O O Hf O Hf Hf O O Hf O Hf O O O O O Hf Hf Hf O O Hf O O O Hf O O O Hf Hf O O Hf O O O O Hf Hf O O O Mg O Mg O O Sc O Sc O Mg O Mg Mg Mg O O", "tags": "10011100110111100111001010010100011010000001010000110001011001111111010121122121211112211111222221211221122211222122111111112222111221221211222211111111111111111", "positions_angstrom": [[10.497, 5.717, 10.93], [4.109, 6.675, 7.326], [1.584, 4.051, 7.849], [7.748, 9.541, 9.945], [6.528, 5.343, 13.474], [1.078, 4.572, 10.802], [2.352, 7.379, 5.573], [8.678, 5.124, 7.466], [3.91, 1.948, 10.144], [8.735, 3.414, 9.545], [1.629, 8.667, 6.293], [8.882, 2.539, 13.675], [6.291, 7.829, 12.735], [1.356, 9.297, 9.274], [0.738, 6.667, 15.448], [1.655, 8.47, 7.919], [7.398, 9.168, 8.382], [2.232, 8.851, 12.084], [9.236, 10.013, 10.528], [4.353, 3.338, 12.552], [3.836, 0.393, 6.151], [2.869, 3.189, 7.381], [0.151, 9.184, 14.915], [0.127, 3.354, 7.685], [3.73, 4.876, 12.339], [7.943, 5.652, 6.102], [7.91, 9.407, 5.282], [10.276, 9.625, 9.366], [6.96, 10.434, 7.462], [1.73, 8.412, 10.61], [5.672, 6.67, 7.746], [6.789, 10.482, 5.841], [5.194, 10.15, 5.601], [2.116, 0.198, 9.408], [3.831, 8.738, 12.349], [5.534, 3.272, 6.507], [7.127, 6.424, 12.434], [0.074, 8.82, 5.805], [6.182, 8.06, 8.441], [6.534, 6.389, 6.414], [7.602, 4.289, 5.23], [2.514, 9.981, 5.899], [3.943, 3.288, 6.152], [4.613, 9.866, 9.9], [9.007, 8.393, 6.008], [1.272, 7.99, 14.713], [3.984, 0.674, 7.756], [2.973, 6.073, 6.32], [8.116, 2.613, 7.133], [3.692, 1.853, 5.397], [0.462, 3.05, 10.957], [1.85, 4.467, 9.385], [9.042, 3.619, 7.98], [3.614, 4.779, 5.498], [7.008, 1.477, 5.197], [4.57, 5.479, 11.057], [8.846, 6.849, 5.455], [2.189, 4.722, 11.975], [8.703, 3.18, 12.192], [8.65, 8.45, 7.606], [5.913, 5.393, 8.714], [3.721, 0.526, 9.329], [9.616, 9.269, 11.904], [9.409, 2.7, 10.827], [4.94, 2.344, 11.334], [5.911, 4.967, 10.278], [7.141, 5.861, 10.936], [6.038, 3.363, 10.607], [7.038, 2.917, 5.967], [9.195, 1.095, 10.768], [1.665, 5.462, 7.071], [5.285, 0.951, 12.119], [-0.11, 6.008, 22.514], [8.574, 3.782, 14.681], [-0.29, 5.892, 17.063], [7.53, 7.749, 20.505], [4.81, 0.754, 20.7], [0.549, 8.403, 17.616], [7.575, 2.498, 22.46], [1.085, 5.966, 18.481], [-0.115, 2.508, 22.519], [9.657, 9.575, 16.734], [2.265, 7.7, 18.425], [-0.464, 2.557, 17.212], [4.833, 6.001, 17.124], [-0.117, 9.511, 22.52], [6.283, 4.249, 22.087], [6.578, 0.494, 15.251], [6.295, 6.15, 18.416], [0.824, 4.112, 16.737], [6.241, 2.651, 18.348], [6.319, 4.56, 16.408], [7.53, 4.247, 20.502], [7.575, 9.494, 22.466], [4.81, 4.254, 20.697], [1.032, 7.759, 22.091], [-0.44, 0.756, 20.703], [2.102, 0.858, 18.379], [2.28, 7.765, 20.504], [1.309, 7.795, 13.026], [8.378, 1.072, 16.636], [7.53, 0.746, 20.507], [4.81, 7.757, 20.699], [5.403, 2.203, 15.294], [2.193, 4.226, 18.326], [-0.442, 7.759, 20.704], [3.694, 2.505, 20.986], [6.281, 7.75, 22.09], [3.056, 9.571, 18.845], [7.425, 1.774, 13.896], [1.03, 0.759, 22.094], [7.58, 5.993, 22.46], [8.946, 2.503, 20.989], [8.893, 4.285, 17.066], [5.134, 2.502, 22.514], [2.326, 9.51, 22.465], [3.707, 4.275, 16.94], [8.752, 2.448, 18.848], [7.4, 4.405, 18.347], [6.587, 3.741, 14.637], [7.646, 7.549, 14.892], [5.825, 7.195, 15.558], [5.042, 9.88, 14.623], [7.34, 0.912, 18.389], [2.281, 4.257, 20.501], [2.331, 6.009, 22.455], [2.328, 2.512, 22.463], [8.948, 6.003, 20.988], [10.106, 1.617, 14.041], [3.781, 7.729, 17.11], [8.672, 7.348, 16.563], [8.944, 9.506, 20.992], [6.279, 0.749, 22.092], [3.42, 2.457, 18.864], [5.137, 6.003, 22.511], [3.698, 6.006, 20.983], [8.869, 5.98, 18.873], [-0.44, 4.254, 20.703], [3.535, 5.947, 18.867], [2.771, 8.536, 14.962], [1.035, 4.256, 22.089], [3.693, 9.506, 20.99], [5.133, 9.502, 22.518], [2.281, 0.763, 20.508], [0.923, 2.574, 18.669], [3.817, 0.237, 13.28], [0.379, 0.594, 17.221], [7.738, 7.568, 18.532], [7.955, 9.445, 15.151], [3.878, 5.843, 13.618], [4.465, 7.671, 14.009], [8.437, 9.529, 18.528], [4.6, 2.398, 17.129], [1.93, 10.348, 12.635], [5.587, 9.402, 11.405], [5.863, 0.193, 17.181], [10.16, 7.25, 11.953], [0.071, 10.426, 13.31], [4.023, 9.608, 16.419], [3.211, 0.911, 16.755], [8.567, 6.846, 13.136]]}, "run_times": ["melt and quench of 2 cells with the learned potential PET-MAD, 64 runs (161 atoms): 1,972 to 5,791 s each on 4 vCPUs (AMD EPYC, Intel Xeon).", "r²SCAN relaxation, 128 runs (161 atoms): 85 to 767 s each on 16 vCPUs (AMD EPYC, Intel Xeon).", "HSE06 single point, 4 runs (161 atoms): 411 to 1,130 s each on 16 vCPUs (AMD EPYC, Intel Xeon)."]}